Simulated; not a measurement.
{"guest": "Hf", "face": "IrSi(011)", "about": "Hf in place of Ir, from the face inwards. That bears on whether it gathers at the face of a growing film of IrSi, or is buried in it. The face was cut from the crystal with a = 5.56, b = 3.29, c = 6.27 Å, with Si outermost.", "method": "Plane-wave PAW DFT in VASP 6.6.1, with its usual datasets at 450 eV. rev-vdW-DF2 made the structures, from the proposals of the learned potential PET-MAD. RPBE, BEEF-vdW and r²SCAN+rVV10 are single points on those, with all lengths scaled to each one's own lattice. The face is an ideal one, in a small cell with no other defect, and energies are electronic unless they say otherwise. The slab is Ir32Si32, 10.3 Å thick with its lowest 20 atoms held, in a cell of 0.79 nm² by 24.1 Å. Its k-mesh is 3×3 for structures and 4×4 shifted for energies, which are extrapolated from a Gaussian smearing of 0.2 eV, and have a dipole correction. The slab's runs have no spin, and each state was tested for a magnet from one start in rev-vdW-DF2. Against rev-vdW-DF2's, lengths are +0.6% in RPBE, +0.3% in BEEF-vdW, -0.5% in r²SCAN+rVV10. The guest is counted from solid Hf, and the atom that it replaces from solid Ir, which needn't be in equilibrium with this compound.", "search": "One Ir atom was replaced in each of 3 of its planes. At each site, PET-MAD relaxed 32 starts up to 1.5 Å off the site, and DFT the lowest one or two that stayed within 2.4 Å of it and left the other atoms on theirs. Any structure in which whole planes of the film had slid was set aside, even if lower, since these values are for the unfaulted film. The guest may be lower between the atoms, on top of the face, or where a neighbour has filled the site, none of which is sought here, and nor is any barrier.", "known_errors": ["Our check against measurements, mostly quoted ones, had only lone atoms in pure metals, with no halogen and only two on a lattice site. It added the interstitials' zero-point energies. For the deepest H's energy against the enthalpy of solution in the bulk, in 14 cases (H), rev-vdW-DF2 was off by a mean 0.11 eV (24% of their mean size), and by 21% in the changes between them, which met our mark. The first figure is 42% in RPBE, 52% in BEEF-vdW and 23% in r²SCAN+rVV10. For the face's state against the deepest, beside the enthalpy of segregation, in 15 cases (C, S, Si and H), rev-vdW-DF2 was off by a mean 0.29 eV (23% of their mean size), and by 56% in the changes between them, which missed our mark. The first figure is 25% in RPBE, 25% in BEEF-vdW and 30% in r²SCAN+rVV10. Those on a lattice site were off by 0.70 eV (50%) and 0.75 eV (79%), against measurements that we had marked beforehand as weak.", "In random samples, the differences between a case's states and tops moved by a mean 0.01 eV (1% of their mean size) and at most 0.10 eV, in 174 cases, with two more k-points each way in rev-vdW-DF2. Lone atoms' formation energies then moved by a mean 0.01 eV (1% of their mean size) and at most 0.14 eV, in 171 cases. The Bader charges' grid wasn't tested.", "Our DFT code, a second code with its own datasets, differed on the energies between states and tops by a mean 0.02 eV (1% of their mean size) and at most 0.14 eV, in 122 cases, and in r²SCAN+rVV10 by a mean 0.02 eV (1% of their mean size) and at most 0.15 eV, in 122 cases. It didn't repeat the formation energies.", "On lattice sites, a larger slab moved those differences in rev-vdW-DF2 by a mean 0.11 eV (13% of their mean size) and at most 0.53 eV, in 18 cases, and the formation energies by a mean 0.09 eV (5% of their mean size) and at most 0.59 eV, in 20 cases.", "Between the atoms, a larger slab moved those differences in rev-vdW-DF2 by a mean 0.08 eV (4% of their mean size) and at most 0.37 eV, in 9 cases, and the formation energies by a mean 0.05 eV (4% of their mean size) and at most 0.20 eV, in 9 cases.", "With three times the starts, on the same potential, 1 of 119 states and 1 of 15 tops were new or over 0.05 eV lower."], "sites": [{"site_under_the_outermost_atoms_Å": 0.6, "the_guest_lies": "beside or over the vacancy, rather than in it", "formation_energy_eV": {"rev-vdW-DF2": 0.15, "RPBE": 0.35, "BEEF-vdW": 0.41, "r²SCAN+rVV10": 0.2, "range": "0.26 eV, 94% of their mean size", "signs": "agree"}, "energy_over_that_at_3.5_Å_eV": {"rev-vdW-DF2": 0.17, "RPBE": 0.24, "BEEF-vdW": 0.16, "r²SCAN+rVV10": 0.16, "range": "0.08 eV, 44% of their mean size", "signs": "agree"}, "in_rev-vdW-DF2": {"move_off_the_site_Å": 0.85, "height_over_the_clean_face's_outermost_atoms_Å": 0.22, "nearest_neighbours_Å": {"Ir": [2.61, 2.88], "Si": [2.66, 2.67, 2.73, 2.83, 3.15]}, "bader_charge_e": 1.46, "largest_move_of_a_film_atom_Å": 0.28, "it_and_its_neighbours_Å": "Hf 0.00 0.00 0.22; Ir 2.02 1.44 -0.60; Si 0.96 -2.47 0.16; Si -2.50 -0.94 0.14; Si -0.13 1.99 -1.64; Si 2.14 -0.83 -1.45; Ir -2.34 1.35 -0.77; Si -0.35 -1.49 -2.53"}}, {"site_under_the_outermost_atoms_Å": 0.8, "the_guest_lies": "in the site", "formation_energy_eV": {"rev-vdW-DF2": 0.14, "RPBE": 0.38, "BEEF-vdW": 0.43, "r²SCAN+rVV10": 0.24, "range": "0.29 eV, 97% of their mean size", "signs": "agree"}, "energy_over_that_at_3.5_Å_eV": {"rev-vdW-DF2": 0.16, "RPBE": 0.27, "BEEF-vdW": 0.17, "r²SCAN+rVV10": 0.19, "range": "0.11 eV, 56% of their mean size", "signs": "agree"}, "in_rev-vdW-DF2": {"move_off_the_site_Å": 0.39, "height_over_the_clean_face's_outermost_atoms_Å": -0.56, "nearest_neighbours_Å": {"Si": [2.65, 2.65, 2.66, 2.7, 2.84], "Ir": [2.74, 2.76, 2.77, 2.96]}, "bader_charge_e": 1.51, "largest_move_of_a_film_atom_Å": 0.49, "it_and_its_neighbours_Å": "Hf 0.00 0.00 -0.56; Si 2.32 0.57 -1.69; Si -1.24 2.17 -1.44; Si -2.47 0.63 0.20; Si -0.05 -2.54 0.36; Ir 1.10 2.51 -0.68; Ir 2.16 -1.72 -0.62; Ir -2.17 -1.73 -0.46; Si -1.37 -1.32 -2.66; Ir 0.95 -0.80 -3.25"}}, {"site_under_the_outermost_atoms_Å": 3.5, "the_guest_lies": "in the site", "formation_energy_eV": {"rev-vdW-DF2": -0.02, "RPBE": 0.11, "BEEF-vdW": 0.25, "r²SCAN+rVV10": 0.05, "range": "0.27 eV, 251% of their mean size", "signs": "too near zero to tell"}, "in_rev-vdW-DF2": {"move_off_the_site_Å": 0.29, "height_over_the_clean_face's_outermost_atoms_Å": -3.25, "nearest_neighbours_Å": {"Si": [2.64, 2.7, 2.71, 2.72, 2.73, 2.83], "Ir": [2.69, 2.69, 2.79, 2.84]}, "bader_charge_e": 1.54, "largest_move_of_a_film_atom_Å": 0.47, "it_and_its_neighbours_Å": "Hf 0.00 0.00 -3.25; Si 0.12 2.52 -2.48; Ir -1.13 -2.42 -3.60; Ir -0.87 0.79 -0.82; Si -2.31 -0.51 -4.54; Si 1.14 0.68 -5.62; Si -0.88 -1.66 -1.28; Si 2.57 -0.43 -2.44; Ir -2.14 1.78 -3.45; Si 1.14 -2.24 -4.54; Ir 2.18 1.80 -3.59"}}], "doubts": ["Some of these results are doubtful; see the notes after them."], "notes_on_the_results": {"doubts": ["The state at 3.5 Å has a whole plane of the film shifted sideways by 0.3 Å, so its energy may depend on the slab's size."]}, "run_times": ["rev-vdW-DF2 single points on a crystal at several volumes in VASP, 3 runs (1 to 8 atoms): 280 to 931 s each on 16 vCPUs (AMD EPYC, Intel Xeon).", "RPBE single points on a crystal at several volumes in VASP, 3 runs (1 to 8 atoms): 35 to 225 s each on 16 vCPUs (AMD EPYC).", "BEEF-vdW single points on a crystal at several volumes in VASP, 3 runs (1 to 8 atoms): 226 to 875 s each on 16 vCPUs (AMD EPYC, Intel Xeon).", "r²SCAN+rVV10 single points on a crystal at several volumes in VASP, 3 runs (1 to 8 atoms): 80 to 589 s each on 16 vCPUs (AMD EPYC, Intel Xeon).", "a search with the learned potential PET-MAD, 4 runs (64 atoms): 58 to 78 s each on 16 vCPUs (AMD EPYC).", "rev-vdW-DF2 relaxation of a slab in VASP, with the learned potential PET-MAD choosing the steps, 5 runs (64 atoms): 915 to 1,583 s each on 16 vCPUs (AMD EPYC, Intel Xeon).", "rev-vdW-DF2 single point on a slab in VASP, with Bader's charges by critic2, 4 runs (64 atoms): 628 to 665 s each on 16 vCPUs (AMD EPYC).", "RPBE, BEEF-vdW and r²SCAN+rVV10 single points on a slab in VASP, 4 runs (64 atoms): 1,729 to 5,643 s each on 16 vCPUs (AMD EPYC).", "rev-vdW-DF2 test for spin in VASP, 4 runs (64 atoms): 827 to 2,542 s each on 16 vCPUs (AMD EPYC, Intel Xeon)."]}